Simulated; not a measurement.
{"formula": "C15H13FN2O3", "space_group": "P-1", "property": "relaxed structure and formation energy", "method": {"name": "r²SCAN+rVV10", "program": "dft", "known_error": "On molecular and organic crystals with hydrogen in our tests, none with a Hubbard U, it put 14 formation energies 0.1 eV per atom below their measured enthalpies, and made volumes 5% too small, on average. Its competing phases and elements may have used any of our builds. Put on one zero, their energies agreed within 0.13 meV per atom in nine of ten, but about one magnetic run in fifty ended in another state."}, "notes": ["The hull is built from a list of measured and predicted phases of these elements, in the same method. Most of those were relaxed by a learned potential and then loosely by DFT, which in a few left the potential's cell as it was.", "The formation energy leaves out zero-point energy, which matters with so much hydrogen, and in our tests those of compounds rich in N–H bonds lay 0.06 to 0.19 eV per atom below their measured enthalpies.", "The cohesive energy is relative to free atoms, and not to free molecules.", "An organic compound can lie far above the hull and still keep, since its bonds change only over high barriers.", "The groups are judged by their atoms' distances, and leave out bonds to metals.", "A label such as C1 counts that element's sites, in the structure's order.", "The formation energy is relative to graphite, H₂ molecules, O₂ molecules, N₂ molecules and F₂ molecules.", "Our list of phases has no other structure of this formula, so none was compared.", "In a crystal of molecules, the gap in r²SCAN+rVV10 was typically 35 to 45% narrower than by G₀W₀ in our tests."], "values": {"formation_energy_eV_per_atom": -0.262, "energy_above_hull_meV_per_atom": 235, "cohesive_energy_eV_per_atom": 5.12, "band_gap_eV": 3.16, "gap_is_direct": false, "least_direct_gap_eV": 3.2, "density_g_per_cm3": 1.57, "volume_Å3_per_atom": 8.99, "magnetic_order": "none", "covalent_groups_of_non_metals_per_formula_unit": {"C15H13FN2O3": 1}, "dimensions_of_bonding": 0, "is_polar": false, "nearest_neighbours_Å": {"H–O": 0.98, "H–N": 1.02, "C–H": 1.08, "C–O": 1.24, "C–F": 1.35, "C–C": 1.38}, "neighbours": {"C1, C2, C6, C7, C8, C10 and C13": "1 H at 1.08 to 1.09 Å and 2 C at 1.38 to 1.40 Å (C–C–C 118 to 122°)", "C3, C11 and C12": "3 C at 1.39 to 1.50 Å", "C4": "1 F at 1.35 Å and 2 C at 1.38 Å", "C5": "1 O at 1.35 Å and 2 C at 1.39 and 1.41 Å", "C9 and C14": "1 O at 1.24 to 1.25 Å, 1 N at 1.35 Å and 1 C at 1.47 to 1.48 Å", "C15": "3 H at 1.09 Å and 1 C at 1.50 Å", "H1, H2, H4, H6, H7, H8, H9, H10, H11 and H13": "1 C at 1.08 to 1.09 Å", "H3 and H12": "1 N at 1.02 to 1.03 Å, facing 1 O at 1.86 to 1.87 Å (N–H···O 129 to 169°)", "H5": "1 O at 0.98 Å, facing 1 O at 1.72 Å (O–H···O 157°)", "O1": "1 H at 0.98 Å and 1 C at 1.35 Å", "O2 and O3": "1 C at 1.24 to 1.25 Å", "N1 and N2": "1 H at 1.02 to 1.03 Å, 1 C at 1.35 Å and 1 N at 1.37 Å (C–N–N 116 to 121°)", "F": "1 C at 1.35 Å"}, "lowest_mixture_of_other_formulas": [{"formula": "C", "share_of_atoms": 0.441}, {"formula": "NH3·H2O", "space_group": "Pbca", "share_of_atoms": 0.206, "formation_energy_eV_per_atom": -0.675}, {"formula": "H2O", "space_group": "R-3", "share_of_atoms": 0.176, "formation_energy_eV_per_atom": -1.067, "structure_is_from": "the Materials Project"}, {"formula": "NH4F", "space_group": "P-43m", "share_of_atoms": 0.176, "formation_energy_eV_per_atom": -0.962, "structure_is_from": "our own calculations"}], "energy_above_that_mixture_meV_per_atom": 235}, "structure": {"cell": {"a": 6.969, "b": 7.138, "c": 13.359, "alpha": 101, "beta": 96.38, "gamma": 107.74}, "sites": [["C", "2i", 0.0125, 0.3448, 0.2352], ["C", "2i", 0.0251, 0.9022, 0.2274], ["C", "2i", 0.0258, 0.4839, 0.327], ["C", "2i", 0.0405, 0.7792, 0.1376], ["C", "2i", 0.1403, 0.4444, 0.6632], ["C", "2i", 0.1588, 0.7277, 0.8426], ["C", "2i", 0.1966, 0.9915, 0.3051], ["C", "2i", 0.2179, 0.7372, 0.1225], ["C", "2i", 0.2185, 0.5499, 0.4033], ["C", "2i", 0.3126, 0.5181, 0.7414], ["C", "2i", 0.3252, 0.6602, 0.8312], ["C", "2i", 0.3794, 0.9556, 0.2922], ["C", "2i", 0.388, 0.8266, 0.2011], ["C", "2i", 0.435, 0.9553, 0.6268], ["C", "2i", 0.4852, 0.2656, 0.0873], ["H", "2i", 0.1179, 0.0732, 0.7625], ["H", "2i", 0.1436, 0.2963, 0.2267], ["H", "2i", 0.1337, 0.7714, 0.4949], ["H", "2i", 0.1632, 0.8364, 0.9126], ["H", "2i", 0.2259, 0.2297, 0.593], ["H", "2i", 0.1849, 0.0868, 0.3761], ["H", "2i", 0.2198, 0.6361, 0.0514], ["H", "2i", 0.3527, 0.1805, 0.1163], ["H", "2i", 0.4402, 0.4648, 0.7297], ["H", "2i", 0.4494, 0.3924, 0.0652], ["H", "2i", 0.4993, 0.833, 0.9822], ["H", "2i", 0.4981, 0.3092, 0.4334], ["H", "2i", 0.53, 0.7984, 0.1921], ["O", "2i", 0.1314, 0.3029, 0.5778], ["O", "2i", 0.2972, 0.0321, 0.6205], ["O", "2i", 0.3551, 0.4739, 0.3928], ["N", "2i", 0.2399, 0.7014, 0.4858], ["N", "2i", 0.4173, 0.7837, 0.5578], ["F", "2i", 0.1259, 0.3047, 0.9387]], "relaxed_in": "r²SCAN+rVV10", "before_relaxation": {"source": "a measured one from the Crystallography Open Database", "space_group": "P-1", "cell": {"a": 7.097, "b": 7.299, "c": 13.701, "alpha": 102.85, "beta": 97.75, "gamma": 105.54}, "sites": [["C", "2i", 0.0089, 0.3434, 0.2372], ["C", "2i", 0.0234, 0.8998, 0.2331], ["C", "2i", 0.0252, 0.4847, 0.3284], ["C", "2i", 0.0363, 0.7784, 0.1436], ["C", "2i", 0.1384, 0.4435, 0.661], ["C", "2i", 0.1619, 0.7274, 0.8393], ["C", "2i", 0.1944, 0.9894, 0.3097], ["C", "2i", 0.2107, 0.7378, 0.1266], ["C", "2i", 0.2182, 0.5498, 0.4045], ["C", "2i", 0.3107, 0.5166, 0.7375], ["C", "2i", 0.3255, 0.6585, 0.8272], ["C", "2i", 0.3744, 0.955, 0.2952], ["C", "2i", 0.3805, 0.8271, 0.2039], ["C", "2i", 0.4389, 0.9556, 0.6248], ["C", "2i", 0.4854, 0.2673, 0.091], ["H", "2i", 0.0972, 0.0786, 0.7578], ["H", "2i", 0.1161, 0.2957, 0.2278], ["H", "2i", 0.141, 0.745, 0.4951], ["H", "2i", 0.1679, 0.8211, 0.899], ["H", "2i", 0.182, 0.2223, 0.5895], ["H", "2i", 0.1892, 0.0725, 0.3708], ["H", "2i", 0.214, 0.6535, 0.0654], ["H", "2i", 0.3895, 0.1634, 0.1069], ["H", "2i", 0.4184, 0.4696, 0.7285], ["H", "2i", 0.4312, 0.3737, 0.0884], ["H", "2i", 0.4846, 0.7824, 0.9741], ["H", "2i", 0.4916, 0.276, 0.4386], ["H", "2i", 0.4995, 0.8017, 0.1948], ["O", "2i", 0.1271, 0.3006, 0.5743], ["O", "2i", 0.3055, 0.0361, 0.618], ["O", "2i", 0.3518, 0.4731, 0.3926], ["N", "2i", 0.2393, 0.6994, 0.4869], ["N", "2i", 0.4174, 0.7814, 0.559], ["F", "2i", 0.1308, 0.307, 0.932]]}}, "measured": ["Measured at an unlisted temperature: a = 7.097 Å, b = 7.299 Å, c = 13.701 Å, α = 102.85°, β = 97.75° and γ = 105.54° (Feng et al., Acta Crystallographica E, 2008; COD 2219669). The relaxed volume is 6.3% smaller. In the measured cell, the relaxed fractional coordinates put every atom but H within 0.11 Å of its measured place, and every H within 0.40 Å. A measured place of H is often rough, above all where it was found with X-rays, which hardly see H and put it too near the atom that it is bonded to."], "notes_on_the_results": {"notes": ["DFT reaches this structure both by itself and after a learned potential has taken the relaxation's first steps. No distortion of lower symmetry was looked for, except any that an order of spins or orbitals brings, so the crystal may be unstable against one.", "Its volume ends 6% smaller than in the measured structure from which it began. The calculation leaves out thermal and zero-point expansion.", "The strongest bonds, judged by their lengths, form separate C₁₅H₁₃O₃N₂F groups, and the shortest contact between those is H–O at 1.72 Å. Between atoms other than H it is O–O at 2.65 Å.", "The NH₄F in the mixture lies 11 meV per atom below a measured form, which is in space group P6_3mc (COD 2107259).", "No moments survive from a start with parallel spins.", "The band gap is indirect, from the zone-boundary point k = (0.5, −0.5, 0.5) to a point near k = (0.33, 0.08, 0.26). The least direct gap lies at a point near k = (0.33, 0, −0.61). Here k is in the reciprocal axes of the conventional cell."]}, "run_times": {"relaxation_and_ground_state": ["The learned potential PET-MAD, first guess at the structure, which DFT may not use (68 atoms): 32 s on 4 vCPUs (Intel Xeon).", "r²SCAN+rVV10 single point, 2 runs (68 atoms, 18 k-points, spin-polarised): 11 s each on 16 vCPUs (AMD EPYC).", "r²SCAN+rVV10 relaxation, 4 runs (68 atoms): from 8 s (18 k-points, 2 steps) to 44 s (18 k-points, 16 steps) on 16 vCPUs, summing to 91 s.", "r²SCAN+rVV10 single point with band energies, 3 runs (68 atoms, 18 k-points): from 8 s (bands at 15 k-points) to 32 s (bands at 89 k-points) on 16 vCPUs, summing to 52 s.", "Together these used 46 vCPU-minutes."]}}